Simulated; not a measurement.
{"formula": "Ti3VGa2C2", "space_group": "P3m1", "property": "Bader charges", "method": {"name": "r²SCAN, with Bader's analysis of the density", "program": "our DFT code", "known_error": "In our tests on over 100 crystals, our DFT code's and VASP's mean charges of an element differed by 0.01 e in the median, and by about 0.3 e at most, in perchlorates, where our DFT code's match a calculation with all the electrons."}, "notes": ["Sites are numbered by element in the order of the structure's list, and are given only where an element's atoms differ by 0.05 e or more.", "A Bader charge is not an oxidation state: in a salt it's usually smaller, and in an alloy it also counts how the atoms share the space.", "Our own script averages the atoms' charges, and gives any maximum of the density on a bond between two like atoms of a non-metal or metalloid to those atoms.", "Electrons between the atoms, as in an electride, count as an atom's unless the density has a maximum there."], "structure": {"cell": {"a": 3.027, "c": 13.21}, "sites": [["Ti", "1a", 0, 0, 0], ["Ti", "1a", 0, 0, 0.333], ["Ti", "1b", "1/3", "2/3", 0.5079], ["V", "1b", "1/3", "2/3", 0.8315], ["Ga", "1a", 0, 0, 0.6735], ["Ga", "1b", "1/3", "2/3", 0.1665], ["C", "1c", "2/3", "1/3", 0.42], ["C", "1c", "2/3", "1/3", 0.9117]], "relaxed_in": "r²SCAN", "starting_structure": "a calculated one from the Open Quantum Materials Database"}, "values": {"mean_charges_e": {"Ti": 1.5, "V": 1.24, "Ga": -0.87, "C": -2.0}, "charges_of_unlike_sites_e": {"Ga1": -0.79, "Ga2": -0.95, "C1": -2.05, "C2": -1.94}, "mean_basin_volumes_Å3": {"Ti": 9.5, "V": 9.9, "Ga": 20.8, "C": 12.4}}, "ground_state": {"method": "r²SCAN", "program": "our DFT code", "energy_above_hull_meV_per_atom": 6, "magnetic_order": "none"}, "run_times": {"this_property": ["Our DFT code, r²SCAN single point with Bader charges (8 atoms, 972 k-points): 31 s on 4 vCPUs (AMD EPYC)."]}}